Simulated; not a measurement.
{"layers_of": "N(CH3)2", "formula": "C2H6N", "series": "Only the coverage changes.", "face": "NiAl(100)", "about": "Part of a network of reactions for the thermal atomic layer deposition of NiAl on itself. The slab was cut from the crystal at rev-vdW-DF2's lattice (a = 2.881 Å), and is 8.6 Å thick, with its lowest 57% of atoms held and Al outermost. In rev-vdW-DF2 its surface energy is 26% above that of the lowest face that was tried, (110), at chemical potentials midway between those of the film's equilibria with its two neighbouring solids. In rev-vdW-DF2's tests of this slab with Cl, CO and an adatom, a finer k-mesh than the energies' moved an energy of adsorption by up to 0.02 eV (1.4%), a wider cell (where the site was the same) by 0.007 eV (0.4%), and more held layers by 0.03 eV (1.9%), where the percentages are of those energies' mean size.", "method": "Plane-wave PAW DFT in our DFT code. rev-vdW-DF2 made the structures and vibrations, from starts that learned potentials proposed, and r²SCAN+rVV10, optB88-vdW and RPBE are single points on those structures. optB88-vdW is close kin to rev-vdW-DF2, so their agreement shows little. RPBE has no dispersion, so it binds large fragments too weakly, to the slab and to each other. A star marks what is adsorbed. Energies are electronic, with no zero-point energy unless they say so. PET-MAD ran with D3 dispersion. The slab is Al48Ni36, with its lowest 48 atoms held, in a cell of 1.00 nm² by 25 Å, with a dipole correction. Its k-mesh is 2×2 shifted for structures and 3×3 shifted for energies, which are extrapolated from a Gaussian smearing of 0.2 eV. Each energy had a search for lower electronic states. rev-vdW-DF2's also tested for a magnet, and the other methods have spin only where it found one. Each layer is the lowest that was found with every copy whole and touching the slab, and with no atom of the slab over about 1.8 Å from its site. It has to repeat with the cell, so an order that doesn't fit is missed. Copies may not come within bonding distance, of about 1.25 single bonds, except by metal, Si or B atoms, or as bare P. Nothing here tests a layer against breaking up, or against a compound of the film.", "known_errors": ["Against 9 binding energies of H, O and small molecules on Ru, Rh and Ir, derived from measurements, the mean absolute error was 0.33 eV (29% of the mean size) in rev-vdW-DF2, 0.49 (43%) in r²SCAN+rVV10, 0.33 (29%) in optB88-vdW and 0.29 (25%) in RPBE. In rev-vdW-DF2, all of them were too strong. RPBE's error is mostly that of NH₃ and two alkanes, which it binds too weakly or not at all. In rev-vdW-DF2, 7 differences between them of over 0.2 eV (0.61 on average) were 25% off, and 100% had the right sign. So rev-vdW-DF2 missed our pass mark (0.2 eV and 25%, with differences under 50% off and 85% right in sign). Trends between faces are barely tested. No measured case had a halogen, a precursor or a large ligand, or was on Mo or a compound.", "Against the 7 densest layers seen in vacuum on Ru and Rh, the mean absolute error was 0.10 of a layer (17% of the mean size) in rev-vdW-DF2, 0.14 (23%) in r²SCAN+rVV10, 0.10 (17%) in optB88-vdW and 0.08 (14%) in RPBE. Ours end where one more molecule binds by under 30 kT, partly at assumed temperatures, and Cl's and Br's were 56% and 31% too dense in rev-vdW-DF2, though slow sticking may limit the measured ones. Against 2 measured falls of binding with coverage on Ru, the mean absolute error was 0.18 eV (41% of the mean size) in rev-vdW-DF2, 0.15 (34%) in r²SCAN+rVV10, 0.18 (40%) in optB88-vdW and 0.07 (16%) in RPBE. So rev-vdW-DF2 met our pass mark (20% in the layers, and 0.2 eV and 50% in the falls). No measured case was of a large ligand, or on Mo or a compound.", "For 42 random fragments and faces, a search twice as long from another seed differed by 0.010 eV a copy on average over 216 counts (4% of their mean change with coverage), and 0.24 at worst, where no atom of the slab had moved by over 0.8 Å. Where one had, it was 0.037 eV a copy on average over 69 counts (11% of their mean change with coverage), and 0.23 at worst.", "In 54 random cases with no spin in the narrower cells, VASP's r²SCAN+rVV10 gave the changes in a copy's mean energy with coverage within 0.011 eV of this program's on average (2.4% of their mean size), and 0.05 eV at worst."], "search": "At each count the learned potential PET-MAD began 64 to 96 relaxations, of ordered and random arrangements and of changes to the lowest. Another learned potential also ranked the lowest, with short anneals. DFT relaxed up to 4 of each count, and a lower one may exist.", "reaction": "2 CH4(g) + NH3(g) → N(CH3)2* + 2.5 H2(g)", "how_to_read": "A further copy's energy is the mean for those added since the row before. Structures have z from the clean slab's highest atom, and leave out H. Distances between copies leave out H.", "clean_face_in_rev-vdW-DF2": {"sides_Å": [[10.39, 0.0], [-3.99, 9.59]], "repeats_of_its_smallest_cell": 12, "work_function_eV": 4.22, "highest_atoms_Å": "Ni 2.40 8.79 -1.36; Ni 4.79 7.19 -1.37; Ni 7.19 5.59 -1.36; Ni -1.60 7.99 -1.37; Ni 0.80 6.39 -1.37; Ni 3.20 4.79 -1.37; Ni 5.59 3.20 -1.37; Ni 7.99 1.60 -1.36; Ni -0.80 4.00 -1.36; Ni 1.60 2.40 -1.36; Ni 3.99 0.80 -1.37; Ni 0.00 0.00 -1.37; Al 2.80 6.79 0.00; Al 5.19 5.19 0.00; Al 7.59 3.59 0.00; Al -1.20 5.99 0.00; Al 1.20 4.40 0.00; Al 3.60 2.80 0.00; Al 5.99 1.20 0.00; Al 4.39 9.19 0.00; Al -0.40 2.00 0.00; Al 2.00 0.40 0.00; Al 0.40 8.39 0.00; Al 6.79 7.59 0.00"}, "layers": [{"copies": 1, "per_nm²": 1.0, "each_further_copy_eV": {"rev-vdW-DF2": 0.38, "r²SCAN+rVV10": 0.53, "optB88-vdW": 0.29, "RPBE": 1.44, "range": "1.15 eV, 174% of their mean size (0.24 eV without RPBE)", "signs": "agree"}, "in_rev-vdW-DF2": {"copies_by_their_bonds": {"N to 2 Al": 1}, "bonds_to_the_slab_Å": {"N–Al": "2.06"}, "mean_bader_charge_e": -0.93, "work_function_eV": 3.61, "largest_move_of_a_slab_atom_Å": 0.17, "structure_Å": "C 9.36 4.14 2.61; N 8.39 4.79 1.71; C 7.41 5.44 2.61"}}, {"copies": 2, "per_nm²": 2.0, "each_further_copy_eV": {"rev-vdW-DF2": 0.39, "r²SCAN+rVV10": 0.6, "optB88-vdW": 0.27, "RPBE": 1.43, "range": "1.16 eV, 172% of their mean size (0.33 eV without RPBE)", "signs": "agree"}, "mean_of_all_copies_eV": {"rev-vdW-DF2": 0.39, "r²SCAN+rVV10": 0.57, "optB88-vdW": 0.28, "RPBE": 1.44}, "in_rev-vdW-DF2": {"copies_by_their_bonds": {"N to 2 Al": 2}, "bonds_to_the_slab_Å": {"N–Al": "2.06"}, "to_the_nearest_other_copy_Å": "5.73", "mean_bader_charge_e": -0.95, "work_function_eV": 3.16, "largest_move_of_a_slab_atom_Å": 0.25, "structure_Å": "C 9.36 4.13 2.64; N 8.38 4.79 1.74; C 7.40 5.43 2.64; C 6.18 -0.64 2.64; N 5.20 0.01 1.74; C 4.22 0.67 2.64"}}, {"copies": 3, "per_nm²": 3.0, "each_further_copy_eV": {"rev-vdW-DF2": 0.59, "r²SCAN+rVV10": 0.73, "optB88-vdW": 0.47, "RPBE": 1.91, "range": "1.44 eV, 156% of their mean size (0.26 eV without RPBE)", "signs": "agree"}, "mean_of_all_copies_eV": {"rev-vdW-DF2": 0.46, "r²SCAN+rVV10": 0.62, "optB88-vdW": 0.34, "RPBE": 1.59}, "in_rev-vdW-DF2": {"copies_by_their_bonds": {"N to 2 Al": 3}, "bonds_to_the_slab_Å": {"N–Al": "2.06 to 2.10"}, "to_the_nearest_other_copy_Å": "3.31", "mean_bader_charge_e": -0.94, "work_function_eV": 2.83, "largest_move_of_a_slab_atom_Å": 0.31, "structure_Å": "C -2.99 5.91 2.69; N -2.38 6.82 1.69; C -1.70 7.84 2.52; C 1.44 2.40 2.61; N 0.47 3.07 1.72; C -0.53 3.69 2.61; C 4.41 7.33 2.61; N 3.45 8.01 1.73; C 2.46 8.65 2.61"}}, {"copies": 4, "per_nm²": 4.0, "each_further_copy_eV": {"rev-vdW-DF2": 0.75, "r²SCAN+rVV10": 0.95, "optB88-vdW": 0.59, "RPBE": 2.2, "range": "1.61 eV, 143% of their mean size (0.36 eV without RPBE)", "signs": "agree"}, "mean_of_all_copies_eV": {"rev-vdW-DF2": 0.53, "r²SCAN+rVV10": 0.7, "optB88-vdW": 0.4, "RPBE": 1.74}, "in_rev-vdW-DF2": {"copies_by_their_bonds": {"N to 2 Al": 4}, "bonds_to_the_slab_Å": {"N–Al": "2.02 to 2.22"}, "to_the_nearest_other_copy_Å": "3.31 to 3.55", "mean_bader_charge_e": -0.92, "work_function_eV": 2.68, "largest_move_of_a_slab_atom_Å": 0.44, "structure_Å": "C 6.14 3.16 2.53; N 6.65 4.21 1.65; C 7.41 5.10 2.54; C 2.18 -1.11 2.54; N 2.94 -0.22 1.65; C 3.45 0.84 2.53; C 4.78 7.65 2.67; N 3.71 8.17 1.80; C 2.82 8.95 2.68; C 0.81 5.93 2.67; N 1.88 5.41 1.80; C 2.77 4.63 2.68"}}, {"copies": 5, "per_nm²": 5.0, "each_further_copy_eV": {"rev-vdW-DF2": 1.21, "r²SCAN+rVV10": 1.31, "optB88-vdW": 1.03, "RPBE": 2.79, "range": "1.76 eV, 111% of their mean size (0.28 eV without RPBE)", "signs": "agree"}, "mean_of_all_copies_eV": {"rev-vdW-DF2": 0.66, "r²SCAN+rVV10": 0.82, "optB88-vdW": 0.53, "RPBE": 1.95}, "in_rev-vdW-DF2": {"copies_by_their_bonds": {"N to 2 Al": 4, "N to 1 Al": 1}, "bonds_to_the_slab_Å": {"N–Al": "1.86 to 2.17"}, "to_the_nearest_other_copy_Å": "3.22 to 3.49", "mean_bader_charge_e": -0.9, "work_function_eV": 2.75, "largest_move_of_a_slab_atom_Å": 0.34, "structure_Å": "C 4.46 0.82 2.52; N 4.88 1.93 1.65; C 5.42 2.95 2.55; C -3.02 5.83 2.55; N -2.48 6.86 1.64; C -2.06 7.96 2.52; C -0.49 3.74 2.66; N 0.39 3.00 1.75; C 1.19 2.08 2.57; C 2.89 5.04 2.66; N 2.01 5.78 1.75; C 1.20 6.69 2.57; C 4.63 8.03 3.03; N 4.40 9.18 2.20; C 4.16 10.33 3.03"}}, {"copies": 6, "per_nm²": 6.0, "each_further_copy_eV": {"rev-vdW-DF2": 3.56, "r²SCAN+rVV10": 3.67, "optB88-vdW": 3.52, "RPBE": 6.02, "range": "2.50 eV, 60% of their mean size (0.15 eV without RPBE)", "signs": "agree"}, "mean_of_all_copies_eV": {"rev-vdW-DF2": 1.15, "r²SCAN+rVV10": 1.3, "optB88-vdW": 1.03, "RPBE": 2.63}, "in_rev-vdW-DF2": {"copies_by_their_bonds": {"N to 2 Al": 6}, "bonds_to_the_slab_Å": {"N–Al": "2.04 to 2.15"}, "to_the_nearest_other_copy_Å": "2.91 to 3.00", "mean_bader_charge_e": -0.92, "work_function_eV": 2.36, "largest_move_of_a_slab_atom_Å": 0.35, "structure_Å": "C 1.70 2.32 2.41; N 0.60 3.06 1.76; C -0.26 3.63 2.80; C 2.93 8.42 2.80; N 3.80 7.85 1.76; C 4.89 7.11 2.41; C 4.35 0.94 2.59; N 4.79 2.00 1.68; C 5.24 3.06 2.59; C -1.95 7.85 2.59; N -2.40 6.79 1.68; C -2.84 5.73 2.59; C 0.70 6.48 2.41; N 1.80 5.74 1.76; C 2.66 5.17 2.80; C 7.89 1.68 2.41; N 8.99 0.95 1.76; C 9.85 0.38 2.80"}}, {"copies": 7, "per_nm²": 7.0, "each_further_copy_eV": {"rev-vdW-DF2": 5.7, "r²SCAN+rVV10": 5.58, "optB88-vdW": 5.62, "RPBE": 7.57, "range": "1.99 eV, 33% of their mean size (0.12 eV without RPBE)", "signs": "agree"}, "mean_of_all_copies_eV": {"rev-vdW-DF2": 1.8, "r²SCAN+rVV10": 1.91, "optB88-vdW": 1.68, "RPBE": 3.34}, "in_rev-vdW-DF2": {"copies_by_their_bonds": {"N to 1 Al": 4, "H to 1 Al; N to 1 Al": 3}, "bonds_to_the_slab_Å": {"H–Al": "1.89 to 1.98", "N–Al": "1.84 to 1.94"}, "to_the_nearest_other_copy_Å": "2.77 to 3.00", "mean_bader_charge_e": -0.83, "work_function_eV": 3.23, "largest_move_of_a_slab_atom_Å": 0.32, "structure_Å": "C 5.35 1.98 2.14; N 3.96 2.25 2.02; C 3.27 1.97 3.27; C 6.45 7.66 3.19; N 6.75 8.23 1.89; C 7.21 9.55 2.04; C 3.70 7.93 2.16; N 3.94 9.23 1.63; C 4.24 10.23 2.60; C 0.61 2.88 2.17; N 0.85 4.24 1.85; C 0.78 5.11 3.01; C 8.29 5.34 2.11; N 8.06 3.94 2.04; C 8.17 3.35 3.38; C 3.53 5.19 2.56; N 4.92 5.09 2.18; C 5.54 4.73 3.44; C -0.87 7.96 2.85; N 0.30 8.43 2.15; C 1.20 8.78 3.23"}}], "denser_layers": "The search stopped once further copies bound over 3.5 eV more weakly than a lone one on PET-MAD. Beyond 6 in the cell further copies bind over 3.5 eV more weakly than a lone one in rev-vdW-DF2, so those rows are forced packings. A real layer may saturate well before that.", "whether_the_methods_agree_on_further_copies": {"margin_eV": 0.05, "on_each_member's_sign": {"agree": 7, "disagree": 0}, "on_each_pair's_order": {"agree": 20, "disagree": 0, "too_close_to_tell": 1}}, "run_times": ["a search for a fragment's layers with the learned potential PET-MAD (147 atoms): 2,644 s on 16 vCPUs (AMD EPYC).", "anneals by molecular dynamics, and relaxations with a learned potential, and not DFT, 7 runs (93 to 147 atoms): 97 to 145 s each on one shared H100.", "relaxations with a learned potential, and not DFT, 7 runs (93 to 147 atoms): 1 to 3 s each on one shared H100.", "rev-vdW-DF2 relaxation of a slab in our DFT code, 27 runs (84 to 147 atoms): 40 to 286 s each on 16 vCPUs (AMD EPYC, Intel Xeon).", "rev-vdW-DF2 single point on a slab in our DFT code, with a search for lower electronic states, 9 runs (84 to 147 atoms): 25 to 516 s each on 16 vCPUs (AMD EPYC, Intel Xeon).", "r²SCAN+rVV10 single point on a slab in our DFT code, with a search for lower electronic states, 8 runs (84 to 147 atoms): 129 to 372 s each on 16 vCPUs (AMD EPYC, Intel Xeon).", "optB88-vdW single point on a slab in our DFT code, with a search for lower electronic states, 8 runs (84 to 147 atoms): 37 to 90 s each on 16 vCPUs (AMD EPYC, Intel Xeon).", "RPBE single point on a slab in our DFT code, with a search for lower electronic states, 8 runs (84 to 147 atoms): 30 to 70 s each on 16 vCPUs (AMD EPYC, Intel Xeon)."]}